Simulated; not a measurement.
{"formula": "ZrFe4B4", "space_group": "P4_2/nmc", "property": "electric field gradients and quadrupole couplings", "method": {"name": "r²SCAN", "program": "dft", "known_error": "In our tests on 74 crystals, none a known magnet or with a U, 83 quadrupole couplings lay typically 10% from the measured ones, but small ones can be far off, and in four salts with nearly degenerate d orbitals Fe's Mössbauer splittings were mostly 1.6 to 3 times too large."}, "notes": ["The gradients are for atoms at rest. Vzz is the tensor's principal value of largest size. A coupling is the size of eQVzz/h, for the isotope's tabulated quadrupole moment Q (Stone, IAEA, INDC(NDS)-0833, 2021).", "The gradients are those of the magnetic state, whose order, uneven filling of the orbitals or slight distortion can give a site a gradient or an asymmetry that the structure's symmetry forbids. Where it makes a site's atoms differ, the largest is given. An NQR line leaves out the hyperfine field of that order, which would split it.", "The remaining notes are on the crystal's structure and ground state.", "r²SCAN puts the magnetic metals Cr, Fe and Co too low in energy beside many of their compounds, so one that has been made can seem unstable, most of all where that element is among its competing phases."], "caution": "Some of these results are doubtful; see the notes after them.", "structure": {"origin_choice": 2, "cell": {"a": 4.964, "c": 6.815}, "sites": [["Zr", "2a", 0.75, 0.25, 0.75], ["Fe", "8g", 0.25, 0.5064, 0.6146], ["B", "8g", 0.25, 0.0743, 0.9077]], "relaxed_in": "r²SCAN", "starting_structure": "a calculated one from the Alexandria database"}, "values": {"sites": {"Zr": {"Vzz_1e21_V_per_m2": -4.83, "asymmetry": 0.07, "isotope": "91Zr", "quadrupole_coupling_size_MHz": 20.5, "highest_NQR_line_MHz": 6.16}, "Fe": {"Vzz_1e21_V_per_m2": 3.01, "asymmetry": 0.45}, "B": {"Vzz_1e21_V_per_m2": -0.64, "asymmetry": 0.52, "Vzz_axis": "at 38° to its shortest bond (to B)", "isotope": "11B", "quadrupole_coupling_size_MHz": 0.625, "highest_NQR_line_MHz": 0.326}}}, "ground_state": {"method": "r²SCAN", "program": "dft", "energy_above_hull_meV_per_atom": 210, "magnetic_order": "antiferromagnetic"}, "notes_on_the_results": {"notes": ["By Löwdin's projections, B's p orbital along the axis of Vzz holds 0.95 electrons, and the two across it 0.91 each on average. These counts move charge from anions to cations, so they compare only between sites with like neighbours, and to about 0.03 electron. In our tests an imbalance of under 0.2 electron followed the gradient poorly.", "At Zr and Fe, a coarser mesh of k-points may change the gradient by up to a quarter, or by 0.04 × 10²¹ V/m² where it is small.", "The remaining notes are on the crystal's structure and ground state.", "DFT often gives a metal weak moments that the real one lacks, so this one's may not be real.", "In its magnetic order, a distortion shifts atoms by up to 0.01 Å, which is averaged out in the structure that is given."]}, "run_times": {"this_property": ["r²SCAN single point with electric field gradients, 2 runs (18 atoms, spin-polarised): 66 s (500 k-points) and 2.5 min (1,134 k-points) on 16 vCPUs (AMD EPYC).", "r²SCAN single point (18 atoms, 500 k-points, spin-polarised): 73 s on 16 vCPUs (AMD EPYC).", "Together these used 78 vCPU-minutes."]}}